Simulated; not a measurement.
{"formula": "MnV2O4", "space_group": "I4_1/a", "property": "effective masses", "method": {"name": "r²SCAN+U without spin–orbit coupling or phonons, as the bare bands' conductivity masses, averaged over each edge's carriers at 300 K", "program": "The DFT code and BoltzTraP2 26.3.1"}, "notes": ["A carrier's mass is the harmonic mean over directions.", "The distance to the next band is the least at one k-point, among the states within 0.1 eV of the edge.", "A density-of-states mass is that of one band with both spins which would hold as many carriers.", "The moments are held in their order, which a real crystal may have lost at 300 K. Another order, even of nearly the same energy, can halve or double a heavy mass.", "Values are capped at 50 mₑ. A heavier mass is only rough, and the interpolation's noise can make it far too light.", "These masses can depend strongly on the U, and with the same U two codes differed by a quarter in one of our tests. Real carriers in such a crystal may hop as small polarons, which are left out.", "Coordinates of k are in the reciprocal axes of the conventional cell.", "The remaining notes are on the crystal's structure and ground state.", "In our tests on oxides, the gap in r²SCAN with a U missed measured ones by 0.5 eV on average, and was about as often too wide as too narrow.", "r²SCAN+U can choose the wrong magnetic order, or give one to a crystal that really has none.", "With a U, an order of the d orbitals can distort a crystal far more than it really does."], "caution": "Some of these results are doubtful; see the notes after them.", "structure": {"origin_choice": 2, "cell": {"a": 6.107, "c": 8.327}, "sites": [["Mn", "4a", 0, 0.25, 0.125], ["V", "8d", 0, 0, 0.5], ["O", "16f", 0.0083, 0.0287, 0.7401]], "relaxed_in": "r²SCAN+U (U = 1.7 eV on Mn and 1 eV on V)", "starting_structure": "a measured one from the Crystallography Open Database"}, "values": {"electron_mass_mₑ": 19, "electron_masses_by_direction_mₑ": {"in the ab plane": 15, "along c": "over 50"}, "electron_density_of_states_mass_mₑ": 14, "effective_density_of_conduction_states_at_300_K_per_cm3": 1.3e+21, "conduction_bottom_at": "near k = (0, 0, 0.49)", "distance_to_the_next_conduction_band_of_its_spin_eV": 0.0, "distance_to_the_conduction_bottom_of_the_other_spin_eV": 0.38, "hole_mass_mₑ": 14, "hole_masses_by_direction_mₑ": {"in the ab plane": 11, "along c": 34}, "hole_density_of_states_mass_mₑ": 21, "effective_density_of_valence_states_at_300_K_per_cm3": 2.5e+21, "valence_top_at": "near k = (0.48, 0.19, 0)", "distance_to_the_next_valence_band_of_its_spin_eV": 0.0, "distance_to_the_valence_top_of_the_other_spin_eV": 0.77}, "ground_state": {"method": "r²SCAN+U", "program": "dft", "energy_above_hull_meV_per_atom": 0, "magnetic_order": "ferrimagnetic"}, "notes_on_the_results": {"notes": ["Electrons, whose edge lies at a point near k = (0, 0, 0.49): 14.8 mₑ in the ab plane and 51 along c, with a harmonic mean of 19.4. Their density-of-states mass, that of one band with both spins which would hold as many carriers as all their valleys do, is 13.7 mₑ. At the edge's own wavevector, the next band of its spin lies 0.07 eV higher. Among the states within 0.1 eV of the edge, that vertical distance falls to zero. The other spin's edge lies about 0.38 eV higher.", "HSE06 puts the conduction bottom at Γ, so the electrons' masses may differ from these.", "The gap of these bands, 1.36 eV, is well under HSE06's, 2.52, but HSE06 can overstate the gaps of such compounds, so either may be the nearer.", "The remaining notes are on the crystal's structure and ground state.", "The crystal's relaxation began in space group Fd-3m with 14 atoms in the primitive cell, and didn't keep that symmetry."], "on_the_method": {"known_error": "We have no test on magnets or on bands as narrow as its electrons' and holes', whose masses depend strongly on the functional and the U, and whose real carriers often hop as small polarons."}}, "run_times": {"this_property": ["r²SCAN+U single point with band energies, 6 runs (14 atoms, 294 k-points, spin-polarised): from 26 s (bands at 2 k-points) to 79 s (bands at 271 k-points) on 16 vCPUs, summing to 4.9 min.", "BoltzTraP2, band interpolation and Boltzmann transport (14 atoms, 12 bands, 579 irreducible k-points): 11 s on 4 vCPUs (AMD EPYC).", "Together these used 79 vCPU-minutes."]}}